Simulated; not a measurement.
{"series": "Ir(CH2CHCH2)(CO)3*, on the clean faces of conductors", "what_changes": "the face", "about": "These values are gathered from the members' own records, and the series may have further members that aren't given here. A pair of members is compared in the methods that have both. The methods disagree on it if two put it in opposite orders, each by more than any stated margin, and it's otherwise too close to tell if one is within that margin. Signs are counted likewise. A percentage is null where the mean size is within the margin. Agreement between methods doesn't show that they're right.", "quantities": [{"quantity": "the energy of Ir(CH2CHCH2)(CO)3(g) → Ir(CH2CHCH2)(CO)3*, in eV", "methods_and_checks": ["Plane-wave PAW DFT. rev-vdW-DF2 made the structures and vibrations, from starts that learned potentials proposed, and r²SCAN+rVV10, optB88-vdW and RPBE are single points on those structures. optB88-vdW is close kin to rev-vdW-DF2, so their agreement shows little, and RPBE has no dispersion, so it binds large fragments too weakly. A star marks what is adsorbed. Each fragment is alone in its cell on a clean face, where a film that grows is crowded and rough. Energies are electronic, with no zero-point energy unless they say so. Against 9 binding energies of H, O and small molecules on Ru, Rh and Ir, derived from measurements, the mean absolute error was 0.33 eV (29% of the mean size) in rev-vdW-DF2, 0.49 (43%) in r²SCAN+rVV10, 0.33 (29%) in optB88-vdW and 0.29 (25%) in RPBE. In rev-vdW-DF2, all of them were too strong. RPBE's error is mostly that of NH₃ and two alkanes, which it binds too weakly or not at all. In rev-vdW-DF2, 7 differences between them of over 0.2 eV (0.61 on average) were 25% off, and 100% had the right sign. So rev-vdW-DF2 missed our pass mark (0.2 eV and 25%, with differences under 50% off and 85% right in sign). Trends between faces are barely tested. No measured case had a halogen, a precursor or a large ligand, or was on Mo or a compound. In all 26 whole reactions that were checked against tabulated enthalpies (of metal halides, carbonyls and RuO₄), all four methods put the way from the gaseous precursor to the film too far uphill, by a mean 1.6 to 1.9 eV a molecule (47% to 57% of the mean size). Their spread doesn't show this error, and how it's shared among the steps is unknown."], "members": [{"member": "Ir(100)", "rev-vdW-DF2": -5.11, "r²SCAN+rVV10": -5.78, "optB88-vdW": -5.0, "RPBE": -2.99}, {"member": "Ir(111)", "note": "It has a ligand that touches its Ir only by another atom than the usual C, which is 2.81 Å away. It is 0.35 eV higher in rev-vdW-DF2 in the lowest pose found with no bond past the usual limit. In DFT 2 of its 6 starts didn't stay whole, and the lowest of those became Ir(CH2CHCH2)(CO)2* + CO*, so this minimum may be a high and short-lived one, whose energy is no guide to how strongly the face binds it.", "rev-vdW-DF2": -3.91, "r²SCAN+rVV10": -4.57, "optB88-vdW": -3.78, "RPBE": -1.8}, {"member": "Ir(211)", "note": "In DFT 2 of its 6 starts didn't stay whole, and the lowest of those became Ir(CH2CHCH2)(CO)* + 2 CO*, so this minimum may be a high and short-lived one, whose energy is no guide to how strongly the face binds it.", "rev-vdW-DF2": -4.56, "r²SCAN+rVV10": -5.27, "optB88-vdW": -4.42, "RPBE": -2.2}, {"member": "IrAl(110)", "note": "In DFT 1 of its 3 starts didn't stay whole, and the lowest of those became Ir(CH2CHCH2)(CO)2* + CO*, so this minimum may be a high and short-lived one, whose energy is no guide to how strongly the face binds it.", "rev-vdW-DF2": -3.61, "r²SCAN+rVV10": -4.06, "optB88-vdW": -3.5, "RPBE": -1.69}, {"member": "IrSi(011)", "rev-vdW-DF2": -2.93, "r²SCAN+rVV10": -3.53, "optB88-vdW": -2.82, "RPBE": -1.02}], "agreement": {"margin": 0.05, "all methods but RPBE": {"on_each_member's_sign": {"agree": 5, "disagree": 0}, "on_each_pair's_order": {"agree": 10, "disagree": 0}}, "all methods": {"on_each_member's_sign": {"agree": 5, "disagree": 0}, "on_each_pair's_order": {"agree": 10, "disagree": 0}}, "r²SCAN+rVV10 against rev-vdW-DF2": {"on_each_member's_sign": {"agree": 5, "disagree": 0}, "on_each_pair's_order": {"agree": 10, "disagree": 0}, "mean_difference": -0.618, "mean_absolute_difference_as_percent_of_the_mean_size": 15.4, "mean_absolute_difference_in_changes_between_members_as_percent_of_their_mean_size": 11.1}, "optB88-vdW against rev-vdW-DF2": {"on_each_member's_sign": {"agree": 5, "disagree": 0}, "on_each_pair's_order": {"agree": 10, "disagree": 0}, "mean_difference": 0.12, "mean_absolute_difference_as_percent_of_the_mean_size": 3.0, "mean_absolute_difference_in_changes_between_members_as_percent_of_their_mean_size": 1.5}, "RPBE against rev-vdW-DF2": {"on_each_member's_sign": {"agree": 5, "disagree": 0}, "on_each_pair's_order": {"agree": 10, "disagree": 0}, "mean_difference": 2.08, "mean_absolute_difference_as_percent_of_the_mean_size": 51.8, "mean_absolute_difference_in_changes_between_members_as_percent_of_their_mean_size": 20.7}}}]}